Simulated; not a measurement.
{"formula": "La4N2Te2S", "space_group": "C2/m", "property": "Bader charges", "method": {"name": "r²SCAN+rVV10, with Bader's analysis of the density", "program": "our DFT code", "known_error": "In our tests on over 100 crystals, our DFT code's and VASP's mean charges of an element differed by 0.01 e in the median, and by about 0.3 e at most, in perchlorates, where our DFT code's match a calculation with all the electrons."}, "notes": ["Sites are numbered by element in the order of the structure's list, and are given only where an element's atoms differ by 0.05 e or more.", "A Bader charge is not an oxidation state: in a salt it's usually smaller, and in an alloy it also counts how the atoms share the space.", "Our own script averages the atoms' charges, and gives any maximum of the density on a bond between two like atoms of a non-metal or metalloid to those atoms.", "The values leave out spin–orbit coupling.", "The remaining notes are on the crystal's structure and ground state.", "Without spin–orbit coupling, a narrow gap in r²SCAN+rVV10 of a compound of Sb, Te, Hg or Tl can be too wide as well as too narrow."], "values": {"mean_charges_e": {"La": 1.81, "N": -1.67, "Te": -1.28, "S": -1.35}, "charges_of_unlike_sites_e": {"La1": 1.86, "La2": 1.76}, "mean_basin_volumes_Å3": {"La": 22.1, "N": 16.8, "Te": 44.0, "S": 27.9}}, "structure": {"cell": {"a": 15.764, "b": 4.182, "c": 7.666, "beta": 109.65}, "sites": [["La", "4i", 0.21, 0, 0.1558], ["La", "4i", 0.4636, 0, 0.2346], ["N", "4i", 0.3281, 0, 0.0208], ["Te", "4i", 0.1319, 0, 0.5364], ["S", "2a", 0, 0, 0]], "relaxed_in": "r²SCAN+rVV10", "starting_structure": "a calculated one from the Alexandria database"}, "ground_state": {"method": "r²SCAN+rVV10", "program": "our DFT code", "energy_above_hull_meV_per_atom": 0, "magnetic_order": "none"}, "run_times": {"this_property": ["Our DFT code, r²SCAN+rVV10 single point with Bader charges (9 atoms, 160 k-points): 26 s on 4 vCPUs (AMD EPYC)."]}}